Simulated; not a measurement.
{"formula": "MgHgS2", "space_group": "R3m", "property": "surface energy and band edges", "of": {"face": "(1 1 -2 0)", "termination": "MgHgS2, with MgHgS2 at 2.05 Å beneath it as cut"}, "method": {"name": "r²SCAN on a slab, with HSE06 for the band edges that are marked so", "program": "dft", "known_error": "In our tests on ten faces, ionisation energies were on average 0.4 eV off in HSE06 and 0.8 in r²SCAN, and up to 1.1 and 1.7 too low (MgO), and seven faces' affinities 0.3 and 0.4 eV off on average, and up to 0.9 and 1.2; the surface energy is untested."}, "notes": ["The cut breaks 4.2 Hg–S (2.55 Å) and 4.2 Mg–S (2.47 Å) bonds per nm², for the two new faces together.", "The slab is bare and stoichiometric. A learned potential (PET-OMat) chose its cut and starting positions, from which r²SCAN relaxed it, with its middle held. A reconstruction may have been missed.", "The values leave out spin–orbit coupling."], "caution": "The crystal's structure or ground state is in some doubt; see the notes after the results.", "structure": {"cell": {"a": 4.107, "c": 19.958}, "sites": [["Mg", "3a", 0, 0, 0], ["Hg", "3a", 0, 0, 0.4967], ["S", "3a", 0, 0, 0.3685], ["S", "3a", 0, 0, 0.8772]], "relaxed_in": "r²SCAN", "starting_structure": "a calculated one from the Alexandria database", "slab": {"atoms": 40, "thickness_A": 20.5, "surface_cell": {"a": 7.06, "b": 7.11, "gamma": 109.6}}}, "values": {"surface_energy_J_per_m2": 0.44, "ionisation_energy_eV": 5.95, "electron_affinity_eV": 4.82, "ionisation_energy_hse06_eV": 6.31, "electron_affinity_hse06_eV": 4.62, "gap_at_face_eV": 1.13, "tensile_surface_stress_averaged_over_directions_N_per_m": 0.1, "outer_atoms_move_out_from_slab_middle_A": {"S": {"least": -0.03, "greatest": 0.29}, "Hg": -0.37, "Mg": -0.49}}, "ground_state": {"method": "r²SCAN", "program": "dft", "energy_above_hull_meV_per_atom": 40, "magnetic_order": "none"}, "notes_on_the_results": {"notes": ["The remaining notes are on the crystal's structure and ground state.", "Another structure of this formula, one from Alexandria in space group Pna2_1, lies 5 meV per atom below the crystal.", "Without spin–orbit coupling, a narrow gap in r²SCAN of a compound of Sb, Te, Hg or Tl can be too wide as well as too narrow."]}, "run_times": {"this_property": ["The learned potential PET-OMat, first guess at the structure, which DFT may not use (4 atoms): 12 s on 4 vCPUs (AMD EPYC).", "The learned potential PET-OMat, screening and relaxations of candidate slabs, 4 runs (at most 128 atoms): from 27 s (1 face) to 3.4 min (12 faces) on 16 vCPUs (AMD EPYC), summing to 5.8 min.", "r²SCAN relaxation in a fixed cell, 8 runs (cell with vacuum): from 22 s (28 atoms, 8 k-points, 4 steps) to 95 s (56 atoms, 4 k-points, 17 steps) on 16 vCPUs (AMD EPYC), summing to 5.5 min.", "r²SCAN single point, 11 runs: from 5 s (4 atoms, 108 k-points) to 64 s (4 atoms, 2,100 k-points) on 4 vCPUs (AMD EPYC), summing to 5.2 min.", "r²SCAN single point, 13 runs (cell with vacuum): from 14 s (40 atoms, 4 k-points) to 1.7 min (32 atoms, 84 k-points) on 16 vCPUs, summing to 8.1 min.", "r²SCAN single point with band energies, 4 runs (cell with vacuum): from 51 s (40 atoms, 9 k-points, bands at 20 k-points) to 1.7 min (56 atoms, 9 k-points, bands at 20 k-points) on 16 vCPUs (AMD EPYC), summing to 4.7 min.", "r²SCAN single point with band energies, 2 runs (4 atoms, bands at 1 k-point): 5 s (108 k-points) and 6 s (196 k-points) on 4 vCPUs (AMD EPYC).", "HSE06 single point (4 atoms, 196 k-points): 9 s on 16 vCPUs (AMD EPYC).", "HSE06 single point, 4 runs (cell with vacuum): from 27 s (28 atoms, 4 k-points) to 81 s (40 atoms, 4 k-points) on 16 vCPUs (AMD EPYC), summing to 3.6 min.", "Together these used 7.8 vCPU-hours.", "These runs were for 6 cuts of its faces together."]}}